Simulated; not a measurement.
{"formula": "SrFe2O4", "space_group": "P2_1/c", "property": "refractive index and optical absorption", "method": {"name": "r²SCAN+U by independent particles, moved to HSE06's gap, without excitons, local fields, phonons or spin–orbit coupling", "program": "dft", "known_error": "We have no test on magnets, and in our tests on 54 other crystals with direct gaps over 1.2 eV, it missed the refractive index measured below the gap by 3% on average."}, "notes": ["In a magnet one shift for all transitions is crude, and those within an ion's own shell, which colour many such crystals, are missing.", "The onsets share the error of HSE06's gap. In our tests on 44 magnetic insulators of 3d metals, HSE06 missed the measured gap, mostly an edge of absorption, by 0.7 eV on average, and was usually too wide.", "Coordinates of k are in the reciprocal axes of the conventional cell.", "The remaining notes are on the crystal's structure and ground state.", "In our tests on oxides, the gap in r²SCAN with a U missed measured ones by 0.5 eV on average, and was about as often too wide as too narrow.", "r²SCAN+U can choose the wrong magnetic order, or give one to a crystal that really has none."], "values": {"refractive_index_at_long_wavelengths": 1.94, "electronic_permittivity": 3.75, "refractive_index_at_589_nm": 2.0, "refractive_index_at_589_nm_by_polarisation": {"at 12° from a": 1.99, "along b": 2.0, "at 53° from c": 2.0}, "birefringence_at_long_wavelengths": 0.015, "birefringence_at_589_nm": 0.015, "abbe_number": 21, "onset_of_direct_absorption_at_1_per_μm_eV": 4.53, "onset_above_band_gap_eV": 0.02, "onset_of_direct_absorption_at_10_per_μm_eV": 4.65, "direct_absorption_at_589_nm_per_μm": 0, "efficiency_of_an_ideal_solar_cell_0.5_μm_thick_by_direct_absorption_percent": 0.0}, "structure": {"cell": {"a": 8.098, "b": 10.903, "c": 12.066, "beta": 130.72}, "sites": [["Sr", "4e", 0.2087, 0.1546, 0.2055], ["Sr", "4e", 0.228, 0.6075, 0.2341], ["Fe", "4e", 0.1631, 0.1129, 0.9068], ["Fe", "4e", 0.2529, 0.6143, 0.931], ["Fe", "4e", 0.3432, 0.1385, 0.5671], ["Fe", "4e", 0.3923, 0.6356, 0.5923], ["O", "4e", 0.0783, 0.5296, 0.7527], ["O", "4e", 0.0957, 0.2404, 0.4512], ["O", "4e", 0.1767, 0.7165, 0.4121], ["O", "4e", 0.2482, 0.5199, 0.0585], ["O", "4e", 0.304, 0.0248, 0.0809], ["O", "4e", 0.332, 0.1153, 0.8519], ["O", "4e", 0.4568, 0.1345, 0.4763], ["O", "4e", 0.4675, 0.7232, 0.7531]], "relaxed_in": "r²SCAN+U (U = 2.5 eV on Fe)", "starting_structure": "a measured one from the Crystallography Open Database"}, "ground_state": {"method": "r²SCAN+U", "program": "dft", "energy_above_hull_meV_per_atom": 2, "magnetic_order": "antiferromagnetic"}, "notes_on_the_results": {"notes": ["Every transition is moved up by 1.08 eV, which makes the least direct gap 4.53 eV, as in HSE06. That is also its band gap, to within 0.02 eV.", "The transition across r²SCAN+U's least direct gap, at the zone-boundary point k = (0.5, 0, −0.5), is weak: its Kane energy 2|p|²/m is 0.10 eV, as a mean over polarisations. That is summed over the 2 transitions within about 0.03 eV of the lowest. The first transition at that point whose mean Kane energy is 1 eV or more lies 0.43 eV higher.", "The polarisations' onsets lie close together: their spread, from where one reaches 1 per μm to where all do, is 0.03 eV.", "Up to 12 eV, the mean ε₂, smoothed, has peaks of 5.3 at 5.4 eV, 3.8 at 6.8 eV and 2.6 at 10.9 eV."]}, "run_times": {"this_property": ["HSE06 single point with band energies (56 atoms, 8 k-points, bands at 6 k-points, spin-polarised): 2.1 min on 32 vCPUs (AMD EPYC).", "r²SCAN+U single point with independent-particle optics (56 atoms, 54 k-points, 290 empty bands, spin-polarised): 77 min on 32 vCPUs (AMD EPYC).", "r²SCAN+U single point with independent-particle optics (56 atoms, 54 k-points, 1 k-point for the optics, 208 empty bands, spin-polarised): 10 min on 16 vCPUs (AMD EPYC).", "Together these used 45 vCPU-hours."]}}